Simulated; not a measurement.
{"formula": "LaVF5", "space_group": "C2/c", "property": "magnetic ordering temperature, exchange couplings and magnons", "method": {"name": "r²SCAN+U (U = 1 eV on V) fit to collinear orders' energies, with a classical Monte Carlo", "program": "The DFT code and UppASD 6.0.2", "known_error": "On oxides and fluorides with a U it was mostly too low, and came within a quarter of the measured ordering temperature for 7 of 9 in our first test but only 1 of 11 in a second, where it gave 0.1 to 2 times the measured one, and it was far too high for a ferromagnetic iodide."}, "notes": ["These values belong to the calculated collinear order, which may well not be the real one, and another order would have others.", "The couplings are from the energies of collinear orders, with the relaxed crystal held. 16 runs were made, in cells of up to 28 atoms. The k-meshes have 24 to 45 points.", "The Curie–Weiss temperature is much rougher than an ordering temperature, and can have the wrong sign where couplings compete.", "A coupling's neighbours are the number of such pairs that an atom of its first site has, on average.", "With the same couplings, quantum spins S would have mean-field and Curie–Weiss temperatures (S + 1)/S times as large as these classical ones.", "With a U the couplings and magnons may still be too strong. Classical spins order too low, which can hide that in the temperature.", "The remaining notes are on the crystal's structure and ground state.", "In our tests on five chlorides and bromides, the gap in r²SCAN with a U was up to 1.5 eV too narrow. We have tested no fluoride, whose gap may be several eV too narrow.", "r²SCAN+U can choose the wrong magnetic order, or give one to a crystal that really has none."], "caution": "The crystal's structure or ground state is in some doubt; see the notes after the results.", "structure": {"cell": {"a": 9.493, "b": 6.835, "c": 8.022, "beta": 115}, "sites": [["La", "4e", 0, 0.4455, 0.25], ["V", "4a", 0, 0, 0], ["F", "4e", 0, 0.091, 0.25], ["F", "8f", 0.0086, 0.3053, 0.969], ["F", "8f", 0.2371, 0.0226, 0.6209]], "relaxed_in": "r²SCAN+U (U = 1 eV on V)", "starting_structure": "a calculated one from the Alexandria database"}, "values": {"curie_temperature_K": null, "mean_field_temperature_K": 1.4, "curie_weiss_temperature_K": 1.4, "model_keeps_the_order": true, "magnon_bandwidth_meV": 0.48, "mean_spins_with_what_they_induce_μB": {"V": 3.0}, "chief_couplings": [{"pair": "V–V", "distance_Å": 4.01, "neighbours": 2, "J_meV": 0.17}, {"pair": "V–V", "distance_Å": 5.85, "neighbours": 2, "J_meV": -0.01}, {"pair": "V–V", "distance_Å": 5.85, "neighbours": 4, "J_meV": 0.01}, {"pair": "V–V", "distance_Å": 5.85, "neighbours": 2, "J_meV": 0.0}, {"pair": "V–V", "distance_Å": 6.83, "neighbours": 2, "J_meV": 0.01}, {"pair": "V–V", "distance_Å": 7.92, "neighbours": 4, "J_meV": 0.0}, {"pair": "V–V", "distance_Å": 8.02, "neighbours": 2, "J_meV": 0.0}]}, "ground_state": {"method": "r²SCAN+U", "program": "dft", "energy_above_hull_meV_per_atom": 103, "magnetic_order": "ferromagnetic", "kind_of_order_is_decided_in_this_method": false}, "notes_on_the_results": {"notes": ["They are fitted to E = −Σ J e·e over pairs of unit vectors, so a positive J favours parallel spins. There are 7 couplings, out to 8.0 Å, which take in those of longer bonds. The fit misses the energies by 0.00 meV per spin, where those energies span 0.36 meV per spin.", "All of one atom's couplings add up to: V +0.35 meV.", "In the model this order is stable against every small turn, so no spiral, canting or other order lies lower.", "In a classical Monte Carlo (UppASD) it orders at 0.25 K, against 1.4 K in mean field. In one direction the order has next to no stiffness, so the Monte Carlo's figure depends much on the shape of the sample that was simulated, and isn't given as a value.", "The magnons are from linear spin-wave theory without anisotropy, and the long waves' energy doesn't go as the square of their wavevector, so no stiffness is given for them.", "The remaining notes are on the crystal's structure and ground state.", "The magnetic order is undecided, since the lowest states are too close to rank with confidence."]}, "run_times": {"this_property": ["r²SCAN+U single point, 2 runs (14 atoms, 45 k-points, spin-polarised): 15 to 19 s each on 4 vCPUs (AMD EPYC).", "r²SCAN+U single point, 14 runs (28 atoms, spin-polarised): from 9 s to 17 s (both of those: 24 k-points) on 16 vCPUs (AMD EPYC), summing to 3.0 min.", "UppASD, classical Heisenberg Monte Carlo temperature scan with the model's ground state and spin waves (2 spins and 18 couplings per cell, supercells of some thousands of spins): 18 s on 16 vCPUs (AMD EPYC).", "Together these used 56 vCPU-minutes."]}}